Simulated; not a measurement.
{"formula": "Ca3Ni2Zn2P4", "space_group": "P-3m1", "property": "relaxed structure and formation energy", "method": {"name": "r²SCAN", "program": "dft", "known_error": "On magnetic metals in our tests, it missed measured formation enthalpies by 0.08 eV per atom and volumes by 2% on average. Its competing phases and elements may have used any of our builds. Put on one zero, their energies agreed within 0.13 meV per atom in nine of ten, but about one magnetic run in fifty ended in another state."}, "notes": ["A learned potential took the relaxation's first steps, and DFT finished it. No distortion of lower symmetry was looked for, except any that an order of spins or orbitals brings, so the crystal may be unstable against one.", "The hull is built from a list of measured and predicted phases of these elements, in the same method. Most of those were relaxed by a learned potential and then loosely by DFT, which in a few left the potential's cell as it was.", "In our tests the cohesive energies of 22 transition metals missed by 0.4 eV per atom on average, and a compound carries its elements' errors in proportion.", "The states at the Fermi level are averaged over about 0.1 eV.", "A label such as Ca1 counts that element's sites, in the structure's order.", "Our list of phases has no other structure of this formula, so none was compared."], "caution": "Some of these results are doubtful; see the notes after them.", "structure": {"cell": {"a": 3.902, "c": 15.189}, "sites": [["Ca", "1a", 0, 0, 0], ["Ca", "2c", 0, 0, 0.272], ["Ni", "2d", "1/3", "2/3", 0.1362], ["Zn", "2d", "1/3", "2/3", 0.5592], ["P", "2d", "1/3", "2/3", 0.3924], ["P", "2d", "1/3", "2/3", 0.8633]], "relaxed_in": "r²SCAN", "before_relaxation": {"source": "a calculated one, made by putting other elements into a structure from the Materials Project or the Crystallography Open Database and relaxing it with the learned potential PET-OMat", "space_group": "P-3m1", "cell": {"a": 3.937, "c": 15.158}, "sites": [["Ca", "1a", 0, 0, 0], ["Ca", "2c", 0, 0, 0.2689], ["Ni", "2d", "1/3", "2/3", 0.1356], ["Zn", "2d", "1/3", "2/3", 0.5602], ["P", "2d", "1/3", "2/3", 0.391], ["P", "2d", "1/3", "2/3", 0.8639]]}}, "values": {"formation_energy_eV_per_atom": -0.929, "energy_above_hull_meV_per_atom": 38, "cohesive_energy_eV_per_atom": 3.84, "band_gap_eV": 0.0, "states_at_fermi_level_per_eV_per_atom": 0.35, "unenhanced_sommerfeld_coefficient_mJ_per_K2_per_mol_of_atoms": 0.82, "density_g_per_cm3": 4.08, "volume_Å3_per_atom": 18.21, "magnetic_order": "ferromagnetic", "kind_of_order_is_decided_in_this_method": false, "net_moment_μB_per_formula_unit": 0.55, "dimensions_of_bonding": 3, "is_polar": false, "nearest_neighbours_Å": {"Ni–P": 2.25, "Zn–P": 2.37, "Ca–P": 2.9, "Ca–Ni": 3.05}, "neighbours": {"Ca1": "6 Ni at 3.06 Å and 6 P at 3.06 Å [CaP₆ octahedron, angles 79 to 101°]", "Ca2": "6 P (3 at 2.90 and 3 at 3.05 Å) and 3 Ni at 3.05 Å [CaP₆ octahedron, angles 80 to 98°]", "Ni": "3 P at 2.25 Å and 6 Ca (3 at 3.05 and 3 at 3.06 Å) [NiP₃ trigonal plane]", "Zn": "4 P (3 at 2.37 and 1 at 2.53 Å) and 3 Zn at 2.88 Å [ZnP₄ tetrahedron]", "P1": "4 Zn (3 at 2.37 and 1 at 2.53 Å) and 3 Ca at 2.90 Å", "P2": "3 Ni at 2.25 Å and 6 Ca (3 at 3.05 and 3 at 3.06 Å)"}, "shortest_distances_of_other_pairs_Å": {"Ca–Zn": 3.41, "Ca–Ca": 3.9, "Ni–Ni": 3.9}, "lowest_mixture_of_other_formulas": [{"formula": "Ca2ZnP2", "space_group": "Cmc2_1", "share_of_atoms": 0.541, "formation_energy_eV_per_atom": -1.159, "structure_is_by_analogy": true}, {"formula": "CaNi5P3", "space_group": "Cmcm", "share_of_atoms": 0.311, "formation_energy_eV_per_atom": -0.77, "structure_is_by_analogy": true}, {"formula": "CaZn2P2", "space_group": "P-3m1", "share_of_atoms": 0.109, "formation_energy_eV_per_atom": -0.847, "structure_is_from": "the Materials Project"}, {"formula": "Ni16Zn53", "space_group": "Cmce", "share_of_atoms": 0.039, "formation_energy_eV_per_atom": -0.201, "structure_is_from": "the Materials Project"}], "energy_above_that_mixture_meV_per_atom": 38}, "notes_on_the_results": {"notes": ["Through its 6 P, Ca1 shares faces with 2 Ca, edges with 6 Ca and 6 Ni, and corners with 12 Ca (Ca–P–Ca 137°) and 6 Ni. Through its 6 P, Ca2 shares a face with 1 Ca, edges with 6 Ca, 3 Ni and 3 Zn, and corners with 6 Ca (Ca–P–Ca 137°), 3 Ni and 6 Zn. Through its 3 P, Ni shares edges with 6 Ca, and corners with 6 Ca and 6 Ni (Ni–P–Ni 120°). Through its 4 P, Zn shares edges with 3 Ca and 3 Zn, and corners with 6 Ca and 6 Zn (Zn–P–Zn 111°).", "The formation energy is relative to fcc Ca, ferromagnetic fcc Ni, hcp Zn and black P (measured enthalpies usually start from red P or else from white P, which lies higher).", "The magnetic order is undecided, since the lowest states are too close to rank with confidence. DFT often gives a metal weak moments that the real one lacks, so this one's may not be real."]}, "run_times": {"relaxation_and_ground_state": ["The learned potential PET-OMat, first guess at the structure, which DFT may not use (11 atoms): 8 s on 4 vCPUs (Intel Xeon).", "r²SCAN single point, 13 runs: from 9 s (11 atoms, 225 k-points, light settings) to 46 s (11 atoms, 676 k-points, spin-polarised) on 4 vCPUs, summing to 5.2 min.", "r²SCAN single point, 2 runs (spin-polarised, light settings): 3 s (11 atoms, 225 k-points) and 3 s (22 atoms, 150 k-points) on one H100 GPU.", "r²SCAN single point, 2 runs (22 atoms, spin-polarised, light settings): 16 s (144 k-points) and 23 s (150 k-points) on 16 vCPUs.", "r²SCAN relaxation (11 atoms, 225 k-points, spin-polarised, 5 steps): 18 s on 4 vCPUs (AMD EPYC 9R45).", "r²SCAN relaxation (11 atoms, 225 k-points, spin-polarised, 5 steps): 15 s on 16 vCPUs (AMD EPYC).", "r²SCAN single point with band energies (11 atoms, 676 k-points, bands at 178 k-points, spin-polarised): 17 s on 16 vCPUs (AMD EPYC).", "Together these used 41 vCPU-minutes and 6 s of an H100."]}}